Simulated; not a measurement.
{"formula": "LaPt4Al", "space_group": "Cmmm", "property": "relaxed structure and formation energy", "method": {"name": "r²SCAN", "program": "our DFT code", "known_error": "On alloys and other crystals with few anions or none in our tests, it missed measured formation enthalpies by 0.05 eV per atom and volumes by 1.5% on average. Its competing phases and elements may have used any of our builds. Put on one zero, their energies agreed within 0.13 meV per atom in nine of ten, but about one magnetic run in fifty ended in another state."}, "notes": ["A learned potential took the relaxation's first steps, and DFT finished it. No distortion of lower symmetry was looked for, except any that an order of spins or orbitals brings, so the crystal may be unstable against one.", "The values with spin–orbit coupling rest on a further run, with no atom moved. All the others leave it out. In our tests on six compounds, our DFT code and VASP differed by 0.01 eV per atom on average in the coupling's effect on the formation energy.", "The hull is built from a list of measured and predicted phases of these elements, in the same method. Most of those were relaxed by a learned potential and then loosely by DFT, which in a few left the potential's cell as it was.", "In our tests the cohesive energies of 22 transition metals missed by 0.4 eV per atom on average, and a compound carries its elements' errors in proportion.", "The states at the Fermi level are averaged over about 0.1 eV.", "A label such as Pt1 counts that element's sites, in the structure's order.", "The formation energy is relative to double hcp La, fcc Pt and fcc Al.", "Our list of phases has no other structure of this formula, so none was compared."], "values": {"formation_energy_eV_per_atom": -1.096, "energy_above_hull_meV_per_atom": 0, "cohesive_energy_eV_per_atom": 6.14, "band_gap_eV": 0.0, "states_at_fermi_level_per_eV_per_atom": 0.28, "unenhanced_sommerfeld_coefficient_mJ_per_K2_per_mol_of_atoms": 0.66, "density_g_per_cm3": 14.29, "volume_Å3_per_atom": 18.32, "magnetic_order": "none", "formation_energy_with_spin_orbit_eV_per_atom": -1.063, "band_gap_with_spin_orbit_eV": 0.0, "states_at_fermi_level_with_spin_orbit_per_eV_per_atom": 0.29, "dimensions_of_bonding": 3, "is_polar": false, "nearest_neighbours_Å": {"Pt–Al": 2.62, "La–Pt": 3.0}, "neighbours": {"La": "14 Pt (2 at 3.00, 4 at 3.16 and 8 at 3.42 Å) and 4 Al at 3.58 Å", "Pt1": "2 Al at 2.63 Å, 6 Pt (4 at 2.73 and 2 at 2.82 Å) and 4 La at 3.42 Å [distorted icosahedron]", "Pt2": "2 Al at 2.62 Å, 7 Pt (4 at 2.73, 1 at 2.85 and 2 at 3.23 Å) and 3 La (1 at 3.00 and 2 at 3.16 Å)", "Al": "8 Pt (4 at 2.62 and 4 at 2.63 Å) and 4 La at 3.58 Å [icosahedron]"}, "lowest_mixture_of_other_formulas": [{"formula": "LaPt6Al3", "space_group": "R-3c", "share_of_atoms": 0.473, "formation_energy_eV_per_atom": -1.11, "structure_is_by_analogy": true}, {"formula": "La2Pt9Al", "space_group": "Cmmm", "share_of_atoms": 0.298, "formation_energy_eV_per_atom": -0.967, "structure_is_by_analogy": true}, {"formula": "La7Pt16", "space_group": "I-42m", "share_of_atoms": 0.229, "formation_energy_eV_per_atom": -1.148, "structure_is_by_analogy": true}], "energy_above_that_mixture_meV_per_atom": -20}, "structure": {"cell": {"a": 5.646, "b": 8.858, "c": 4.396}, "sites": [["La", "2a", 0, 0, 0], ["Pt", "4f", 0.25, 0.25, 0.5], ["Pt", "4i", 0, 0.3391, 0], ["Al", "2c", 0.5, 0, 0.5]], "relaxed_in": "r²SCAN", "before_relaxation": {"source": "a guess, made by putting other elements into another crystal's structure, and relaxing or resizing it with learned potentials", "space_group": "Cmmm", "cell": {"a": 5.7, "b": 8.768, "c": 4.417}, "sites": [["La", "2a", 0, 0, 0], ["Pt", "4f", 0.25, 0.25, 0.5], ["Pt", "4i", 0, 0.3391, 0], ["Al", "2c", 0.5, 0, 0.5]]}}, "notes_on_the_results": {"notes": ["The relaxed crystal is itself among the listed phases, one built by analogy with a form of LaNi₄Al.", "No lower state came from starting with parallel spins.", "Its electrons could fill whole bands, but these overlap the next by at least 1.18 eV."]}, "run_times": {"relaxation_and_ground_state": ["The learned potential PET-MAD, first guess at the structure, which DFT may not use (6 atoms): 10 s on 4 vCPUs (AMD EPYC).", "Our DFT code, r²SCAN single point, 5 runs (6 atoms): from 7 s (288 k-points, light settings) to 17 s (768 k-points) on 4 vCPUs (AMD EPYC), summing to 55 s.", "Our DFT code, r²SCAN relaxation (6 atoms, 360 k-points, 5 steps): 17 s on 4 vCPUs (AMD EPYC).", "Our DFT code, r²SCAN single point with band energies (6 atoms, 420 k-points, bands at 332 k-points): 8 s on 16 vCPUs (AMD EPYC).", "Our DFT code, r²SCAN single point with density of states (6 atoms, 216 k-points, 1,728-point k-mesh for the density of states): 14 s on 4 vCPUs (AMD EPYC).", "Our DFT code, r²SCAN+SOC single point with density of states (6 atoms, 216 k-points, 1,728-point k-mesh for the density of states): 20 s on 16 vCPUs (AMD EPYC).", "Together these used 14 vCPU-minutes."]}}